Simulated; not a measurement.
{"material": "P6₃/mcm Sc₅Si₃(10-11) on Cmc2₁ WP₂(111)", "family": "joints between two conductors", "design": {"substrate": "WP2", "film": "Sc5Si3", "fit": 1}, "method": "One abrupt interface between two stoichiometric slabs in vacuum, at 0 K, with the film strained to the substrate. Indices are on the axes of each space group's standard setting. Each crystal was relaxed beforehand in r²SCAN+rVV10 in VASP. The learned potential PET-MAD ranked its faces and endings, and with D3 chose the arrangement, and but for magnetic metals and some other magnets set the film's thinning and inner displacements and each slab's far face, which DFT holds as they are. r²SCAN+rVV10 in our DFT code (PAW, 480 eV, dipole correction) relaxed up to 6 Å on each side of the interface, and the same atoms of each slab alone, for up to three pairs of endings. The values are those of the pair with the highest work of separation less the cost of its two cuts, which is the potential's less what the bare slabs gain in DFT.", "check_against_measurements": {"summary": "The works were compared with published values for 30 pairs. The 6 pairs of solid elements, whose values rest on estimated surface energies, were 0.27 J/m² off (root mean square), but the 24 of a metal on a carbide, nitride or boride, mostly measured as liquid drops and then raised by 28% (the median by which the solid metals' calculated surface energies exceed their liquids' measured surface tensions), were 1.3 J/m² too high on average, and their differences hardly beat predicting none (1.15 against 1.26 J/m²). The work functions of 41 faces, nearly all of elements, were 0.31 eV off, and 0.11 eV too low on average. Works between other compounds, and the distance, are unchecked. About a fifth of the library was added after this comparison: most of its magnets, ordered alloys and semimetals, every crystal of over 24 atoms, and those with Pr, Nd or a noble gas.", "properties": {"work of separation": {"bar": "missed, with an error in a change of 1.18 J/m², against a bar of 0.45 and 1.44 for predicting no change", "least_change_taken_as_resolved": "1.45 J/m²"}, "contact potential": {"bar": "missed, with an error in a change of 0.41 eV, against a bar of 0.30 and 0.82 for predicting no change", "least_change_taken_as_resolved": "0.45 eV"}}}, "warnings": ["Nothing tests how far the two crystals would react in time, or whether this interface could be grown. Other faces, endings or oxygen contents can give very different values."], "substrate": {"formula": "WP2", "space_group": "Cmc2_1", "lattice_lengths_A": [3.172, 11.144, 4.972], "face": "(111)", "cells_in_the_ending": 1, "outer_planes_before_relaxing": "P, W at 0.4 Å, WP₂ at 1.1 Å, P at 1.4 Å", "on_the_relaxed_bare_face": "each element's outermost atom lies at a depth of 0.0 Å for P and 0.7 Å for W", "bare_work_function_eV": 4.63}, "film": {"formula": "Sc5Si3", "space_group": "P6_3/mcm", "lattice_lengths_A": [7.882, 7.882, 5.826], "face": "(10-11)", "cells_in_the_ending": 1, "outer_planes_before_relaxing": "Sc, ScSi at 0.7 Å, ScSi at 1.1 Å, ScSi at 1.6 Å (the cut goes through a plane of Sc₂, and leaves it partly filled, with Sc)", "on_the_relaxed_bare_face": "each element's outermost atom lies at a depth of 0.0 Å for Sc and 0.5 Å for Si", "note": "The lattice lengths are the unstrained crystal's, and the bare levels the strained film's.", "bare_work_function_eV": 3.27}, "fit": "2 cells of Sc₅Si₃(10-11) on 4 of WP₂(111), with [1-210] along [11-2], in 135.2 Å² and 216 atoms; the film is strained by −1.0% and −3.5% in the plane and +1.2% along its normal", "values": {"work_of_separation_J_per_m2": 2.74, "shortest_distance_across_A": 2.36, "contact_potential_eV": -1.36}, "standard_errors": {"contact_potential_eV": 0.26, "shortest_distance_across_A": 0.01}, "definitions": {"work_of_separation_J_per_m2": "The energy to part the interface into two relaxed slabs, with the film still strained.", "shortest_distance_across_A": "The shortest distance between an atom of the substrate and one of the film.", "contact_potential_eV": "The film's work function less the substrate's, on the bare faces that join.", "standard_errors": "Rough allowances for tied endings, a field in a slab, charge in r²SCAN's bands or a semimetal's gap on the k-mesh. They aren't statistical, and leave out the method's own error."}, "search": ["the learned potential PET-MAD, with D3's dispersion, relaxed 48 placings of 3 pairs of endings, and has a work of separation of 3.02 J/m² for this one", "WP₂ ends, before relaxing and in one cell of its face, in P, W at 0.4 Å, WP₂ at 1.1 Å, P at 1.4 Å", "Sc₅Si₃ ends, before relaxing and in one cell of its face, in Sc, ScSi at 0.7 Å, ScSi at 1.1 Å, ScSi at 1.6 Å (the cut goes through a plane of Sc₂, and leaves it partly filled, with Sc)"], "other_endings": ["in the same DFT with Sc₅Si₃ ending in ScSi, ScSi at 0.4 Å, Sc₂ at 1.1 Å, ScSi at 1.8 Å, which ranks 0.03 J/m² behind: contact potential −0.84 eV and work of separation 2.74 J/m², with a bare work function of 3.80 eV for Sc₅Si₃ and Si–P nearest across (its joined cell's furthest atom, of Sc, moved 1.62 Å; less sure, for a rearranged joined cell)", "in the same DFT with Sc₅Si₃ ending in ScSi, Sc₂ at 0.7 Å, ScSi at 1.4 Å, ScSi at 1.8 Å, which ranks 0.20 J/m² behind: contact potential −1.27 eV and work of separation 2.57 J/m², with a bare work function of 3.37 eV for Sc₅Si₃ and Si–P nearest across (its joined cell's furthest atom, of Sc, moved 1.68 Å; less sure, for a rearranged joined cell and the start of a reaction or of mixing)", "another pair of endings ties with the first, in this ranking or in the potential's alone, so its values could have come first"], "bonding": "shortest distance across 2.36 Å (Si–P, the film's atom first); contacts within 1.17 times their covalent radii and 0.7 Å of both atoms' shortest: Si–P 2.2 per nm² at 2.36–2.49 Å, Sc–P 14.8 per nm² at 2.41–3.16 Å, Si–W 4.4 per nm² at 2.51–2.95 Å, Sc–W 6.7 per nm² at 2.68–3.46 Å", "structure": {"cell_A": [[-4.925, 5.833, 0.0], [-13.323, -11.667, 0.0], [0.0, 0.0, 40.32]], "symbols": "P W P P W P P W P P W P P W P P W P P W P P W P P W P P W P P W P P W P P W P P W P P W P P W P P W P P W P P W P P W P P W P P W P P W P P W P P W P P W P P W P P W P P W P P W P P W P P W P P W P P W P P W P P W P P W P P W P P W P P W P Sc Si Sc Sc Si Sc Si Sc Sc Si Sc Sc Si Sc Si Sc Sc Si Sc Sc Si Sc Si Sc Sc Si Sc Sc Si Sc Si Sc Sc Si Sc Sc Si Sc Si Sc Sc Si Sc Sc Si Sc Si Sc Sc Si Sc Sc Si Sc Si Sc Sc Si Sc Sc Si Sc Si Sc Sc Si Sc Sc Si Sc Si Sc Sc Si Sc Sc Si Sc Si Sc Sc Si Sc Sc Si Sc Si Sc Sc Si Sc Sc Si Sc Si Sc", "substrate_atoms": 120, "positions_from_the_learned_potential_A": [[-10.95, -2.24, 7.43], [-9.44, -0.36, 7.8], [-6.53, -4.97, 7.62], [-9.47, -3.84, 7.72], [-7.32, -2.8, 8.45], [-7.16, -0.36, 8.61], [-10.12, -0.65, 9.98], [-9.36, -4.6, 10.16], [-11.58, -3.44, 10.18], [-8.71, -2.22, 10.42], [-6.52, -1.2, 10.98], [-7.2, -4.58, 11.34], [-10.12, -4.94, 12.52], [-8.53, -3.04, 12.76], [-10.74, -1.87, 12.77], [-7.84, -0.66, 13.0], [-12.32, -5.46, 13.57], [-6.35, -3.02, 13.94], [-9.29, -3.33, 15.12], [-7.68, -1.47, 15.34], [-9.87, -0.29, 15.38], [-7.87, -4.9, 15.57], [-11.47, -3.86, 16.25], [-11.28, -1.45, 16.53], [-8.38, -1.73, 17.81], [-7.65, -5.65, 17.83], [-9.92, -4.64, 18.03], [-7.0, -3.34, 18.16], [-10.64, -2.27, 18.77], [-11.41, -5.82, 19.43], [-5.15, -2.24, 7.43], [-3.65, -0.36, 7.8], [-5.66, 0.86, 7.62], [-8.6, 1.99, 7.72], [-6.45, 3.04, 8.45], [-1.37, -0.36, 8.61], [-4.33, -0.65, 9.98], [-8.49, 1.23, 10.16], [-5.78, -3.44, 10.18], [-2.91, -2.22, 10.42], [-5.65, 4.63, 10.98], [-6.33, 1.25, 11.34], [-9.25, 0.89, 12.52], [-7.66, 2.8, 12.76], [-4.94, -1.87, 12.77], [-2.05, -0.66, 13.0], [-6.53, -5.46, 13.57], [-5.48, 2.82, 13.92], [-8.38, 2.48, 15.11], [-1.88, -1.45, 15.32], [-4.06, -0.27, 15.34], [-7.0, 0.9, 15.59], [-5.65, -3.9, 16.14], [-5.49, -1.45, 16.43], [-2.57, -1.8, 17.75], [-6.74, 0.12, 17.88], [-8.94, 1.25, 18.09], [-6.11, 2.43, 18.09], [-4.82, -2.35, 18.6], [-10.46, 0.04, 19.13], [-4.29, 3.59, 7.43], [-16.1, -6.19, 7.8], [-13.19, -10.8, 7.62], [-2.81, 1.99, 7.72], [-13.98, -8.63, 8.45], [-13.83, -6.2, 8.61], [-16.78, -6.48, 9.98], [-2.7, 1.23, 10.16], [-4.91, 2.4, 10.18], [-15.37, -8.06, 10.42], [-13.18, -7.03, 10.98], [-13.86, -10.42, 11.34], [-3.45, 0.89, 12.52], [-15.19, -8.87, 12.76], [-4.08, 3.97, 12.77], [-14.5, -6.49, 13.0], [-5.66, 0.38, 13.57], [-13.01, -8.84, 13.96], [-2.58, 2.51, 15.11], [-14.3, -7.27, 15.37], [-16.5, -6.05, 15.32], [-1.19, 0.94, 15.63], [-4.78, 1.94, 16.08], [-4.64, 4.45, 16.35], [-14.98, -7.67, 17.75], [-0.95, 0.09, 17.96], [-3.19, 1.31, 18.05], [-13.65, -9.26, 18.45], [-3.97, 3.59, 18.39], [-4.61, -0.1, 19.04], [-11.82, -8.08, 7.43], [-10.31, -6.19, 7.8], [-12.32, -4.97, 7.62], [-15.27, -3.84, 7.72], [-13.11, -2.8, 8.45], [-8.03, -6.2, 8.61], [-10.99, -6.48, 9.98], [-15.15, -4.6, 10.16], [-12.44, -9.27, 10.18], [-9.57, -8.06, 10.42], [-12.31, -1.2, 10.98], [-12.99, -4.58, 11.34], [-15.91, -4.94, 12.52], [-14.32, -3.04, 12.76], [-11.6, -7.7, 12.77], [-8.71, -6.49, 13.0], [-13.19, -11.29, 13.57], [-12.14, -3.02, 13.96], [-15.06, -3.35, 15.11], [-8.54, -7.29, 15.35], [-10.75, -6.09, 15.38], [-13.62, -4.89, 15.67], [-12.33, -9.69, 16.2], [-12.16, -7.23, 16.57], [-9.3, -7.67, 17.63], [-13.46, -5.68, 18.05], [-15.63, -4.48, 17.97], [-12.85, -3.32, 18.5], [-11.51, -8.09, 18.7], [-17.02, -5.75, 19.11], [-8.14, -3.96, 32.89], [-7.43, -6.42, 32.5], [-10.13, -6.7, 32.39], [-6.4, -1.21, 31.82], [-8.21, 0.76, 31.95], [-9.86, -1.45, 31.78], [-10.44, -4.13, 31.49], [-5.59, -4.22, 30.88], [-12.66, -2.77, 30.81], [-7.81, -2.89, 30.29], [-8.59, -5.61, 30.11], [-11.87, -5.76, 29.81], [-10.1, -7.92, 29.82], [-8.4, -0.32, 29.39], [-11.09, -0.69, 29.31], [-5.43, -1.54, 28.68], [-10.1, -3.06, 28.64], [-9.39, 1.9, 28.03], [-7.19, -4.34, 27.91], [-12.82, -1.77, 27.56], [-9.7, -5.48, 27.58], [-6.96, 0.92, 27.18], [-7.76, -1.76, 27.13], [-11.97, -4.68, 26.48], [-9.91, -0.4, 26.4], [-14.12, -3.33, 25.75], [-5.8, -3.09, 25.7], [-9.08, -3.35, 25.33], [-7.25, -5.44, 25.26], [-9.74, -6.62, 24.9], [-8.3, 1.78, 24.88], [-11.75, -2.07, 24.22], [-7.36, -0.62, 24.24], [-10.79, -4.46, 23.52], [-4.44, -1.86, 23.45], [-10.05, 0.65, 23.16], [-6.91, -3.02, 23.17], [-8.41, -5.3, 22.6], [-13.93, -2.23, 22.49], [-9.2, -2.22, 22.11], [-11.37, -7.06, 21.96], [-11.42, -0.99, 21.28], [-11.87, -3.74, 21.02], [-6.36, -0.89, 20.92], [-4.37, -2.83, 21.0], [-6.57, -4.09, 20.61], [-9.13, -3.88, 20.09], [-8.92, -6.87, 19.96], [-17.26, -6.88, 32.89], [-3.23, 2.33, 32.5], [-5.93, 2.05, 32.39], [-15.52, -4.13, 31.82], [-12.41, -8.0, 31.95], [-14.06, -10.2, 31.78], [-6.24, 4.62, 31.49], [-14.72, -7.14, 30.88], [-3.53, 0.14, 30.81], [-16.94, -5.8, 30.29], [-4.4, 3.14, 30.11], [-7.67, 2.99, 29.81], [-5.9, 0.83, 29.82], [-12.6, -9.07, 29.39], [-1.96, 2.23, 29.31], [-14.55, -4.46, 28.68], [-0.98, -0.14, 28.64], [-13.59, -6.85, 28.03], [-16.31, -7.25, 27.91], [-3.7, 1.15, 27.56], [-5.5, 3.27, 27.58], [-11.16, -7.83, 27.18], [-16.88, -4.68, 27.13], [-2.85, -1.76, 26.48], [-14.11, -9.15, 26.4], [-5.0, -0.41, 25.75], [-14.92, -6.0, 25.7], [-4.9, 5.42, 25.39], [-3.07, 3.33, 25.34], [-5.55, 2.17, 25.01], [-12.47, -6.99, 24.83], [-2.65, 0.88, 24.31], [-11.57, -9.41, 24.19], [-1.8, -1.56, 23.74], [-13.49, -4.79, 23.37], [-14.33, -8.07, 23.23], [-15.99, -5.81, 22.87], [-4.29, 3.71, 22.77], [-4.93, 0.73, 22.72], [-13.25, -10.34, 21.1], [-7.21, 1.97, 22.23], [-2.47, 1.92, 21.78], [-2.86, -0.67, 21.01], [-15.14, -4.01, 20.53], [-13.45, -5.99, 20.85], [-15.51, -7.48, 20.39], [-5.31, 4.56, 20.3], [-4.81, 1.93, 20.3]], "relaxed_positions_A": [[-10.95, -2.24, 7.43], [-9.44, -0.36, 7.8], [-6.53, -4.97, 7.62], [-9.47, -3.84, 7.72], [-7.32, -2.8, 8.45], [-7.16, -0.36, 8.61], [-10.12, -0.65, 9.98], [-9.36, -4.6, 10.16], [-11.58, -3.44, 10.18], [-8.71, -2.22, 10.42], [-6.52, -1.2, 10.98], [-7.2, -4.58, 11.34], [-10.12, -4.94, 12.52], [-8.53, -3.04, 12.76], [-10.74, -1.87, 12.77], [-7.84, -0.66, 13.0], [-12.32, -5.46, 13.57], [-6.34, -3.01, 13.95], [-9.28, -3.34, 15.14], [-7.67, -1.45, 15.35], [-9.86, -0.28, 15.39], [-7.86, -4.89, 15.57], [-11.47, -3.87, 16.26], [-11.27, -1.43, 16.52], [-8.37, -1.72, 17.82], [-7.62, -5.65, 17.83], [-9.88, -4.61, 18.04], [-6.99, -3.32, 18.23], [-10.65, -2.23, 18.78], [-11.39, -5.85, 19.52], [-5.15, -2.24, 7.43], [-3.65, -0.36, 7.8], [-5.66, 0.86, 7.62], [-8.6, 1.99, 7.72], [-6.45, 3.04, 8.45], [-1.37, -0.36, 8.61], [-4.33, -0.65, 9.98], [-8.49, 1.23, 10.16], [-5.78, -3.44, 10.18], [-2.91, -2.22, 10.42], [-5.65, 4.63, 10.98], [-6.33, 1.25, 11.34], [-9.25, 0.89, 12.52], [-7.66, 2.8, 12.76], [-4.94, -1.87, 12.77], [-2.05, -0.66, 13.0], [-6.53, -5.46, 13.57], [-5.48, 2.82, 13.94], [-8.38, 2.48, 15.12], [-1.88, -1.44, 15.33], [-4.06, -0.27, 15.36], [-6.97, 0.92, 15.62], [-5.66, -3.88, 16.17], [-5.48, -1.43, 16.47], [-2.57, -1.78, 17.77], [-6.73, 0.15, 17.92], [-8.93, 1.28, 18.14], [-6.1, 2.46, 18.13], [-4.82, -2.32, 18.64], [-10.48, 0.08, 19.14], [-4.29, 3.59, 7.43], [-16.1, -6.19, 7.8], [-13.19, -10.8, 7.62], [-2.81, 1.99, 7.72], [-13.98, -8.63, 8.45], [-13.83, -6.2, 8.61], [-16.78, -6.48, 9.98], [-2.7, 1.23, 10.16], [-4.91, 2.4, 10.18], [-15.37, -8.06, 10.42], [-13.18, -7.03, 10.98], [-13.86, -10.42, 11.34], [-3.45, 0.89, 12.52], [-15.19, -8.87, 12.76], [-4.08, 3.97, 12.77], [-14.5, -6.49, 13.0], [-5.66, 0.38, 13.57], [-13.0, -8.83, 13.97], [-2.57, 2.5, 15.12], [-14.29, -7.26, 15.38], [-16.48, -6.05, 15.35], [-1.19, 0.94, 15.65], [-4.78, 1.96, 16.11], [-4.63, 4.48, 16.4], [-14.99, -7.63, 17.78], [-0.93, 0.12, 17.98], [-3.2, 1.34, 18.1], [-13.62, -9.22, 18.45], [-3.97, 3.66, 18.43], [-4.63, -0.08, 19.12], [-11.82, -8.08, 7.43], [-10.31, -6.19, 7.8], [-12.32, -4.97, 7.62], [-15.27, -3.84, 7.72], [-13.11, -2.8, 8.45], [-8.03, -6.2, 8.61], [-10.99, -6.48, 9.98], [-15.15, -4.6, 10.16], [-12.44, -9.27, 10.18], [-9.57, -8.06, 10.42], [-12.31, -1.2, 10.98], [-12.99, -4.58, 11.34], [-15.91, -4.94, 12.52], [-14.32, -3.04, 12.76], [-11.6, -7.7, 12.77], [-8.71, -6.49, 13.0], [-13.19, -11.29, 13.57], [-12.14, -3.02, 13.96], [-15.05, -3.36, 15.12], [-8.53, -7.28, 15.35], [-10.73, -6.09, 15.38], [-13.63, -4.9, 15.68], [-12.33, -9.68, 16.2], [-12.13, -7.22, 16.58], [-9.27, -7.68, 17.67], [-13.42, -5.66, 18.06], [-15.6, -4.46, 18.01], [-12.82, -3.32, 18.54], [-11.48, -8.06, 18.71], [-17.01, -5.7, 19.16], [-8.14, -3.97, 32.99], [-7.43, -6.42, 32.6], [-10.14, -6.71, 32.49], [-6.4, -1.22, 31.92], [-8.22, 0.75, 32.05], [-9.87, -1.46, 31.88], [-10.45, -4.13, 31.59], [-5.6, -4.23, 30.98], [-12.66, -2.78, 30.91], [-7.82, -2.89, 30.39], [-8.6, -5.62, 30.21], [-11.87, -5.76, 29.91], [-10.11, -7.93, 29.92], [-8.4, -0.33, 29.49], [-11.09, -0.7, 29.41], [-5.43, -1.55, 28.78], [-10.11, -3.06, 28.74], [-9.39, 1.89, 28.13], [-7.19, -4.35, 28.01], [-12.83, -1.78, 27.66], [-9.71, -5.49, 27.68], [-6.97, 0.91, 27.28], [-7.76, -1.77, 27.23], [-11.98, -4.69, 26.58], [-9.91, -0.41, 26.5], [-14.13, -3.33, 25.85], [-5.8, -3.09, 25.8], [-9.08, -3.36, 25.43], [-7.25, -5.44, 25.34], [-9.73, -6.64, 24.98], [-8.29, 1.81, 24.95], [-11.76, -2.08, 24.32], [-7.35, -0.61, 24.33], [-10.78, -4.46, 23.6], [-4.46, -1.84, 23.51], [-10.05, 0.66, 23.27], [-6.9, -3.03, 23.24], [-8.41, -5.27, 22.69], [-13.86, -2.18, 22.51], [-9.2, -2.2, 22.2], [-11.38, -7.08, 22.03], [-11.42, -0.97, 21.34], [-11.83, -3.73, 21.06], [-6.37, -0.88, 20.98], [-4.34, -2.81, 21.05], [-6.56, -4.08, 20.69], [-9.05, -3.76, 20.08], [-8.92, -6.8, 20.0], [-17.27, -6.89, 32.99], [-3.24, 2.33, 32.6], [-5.94, 2.04, 32.49], [-15.53, -4.14, 31.92], [-12.42, -8.0, 32.05], [-14.07, -10.21, 31.88], [-6.25, 4.62, 31.59], [-14.72, -7.15, 30.98], [-3.54, 0.14, 30.91], [-16.94, -5.81, 30.39], [-4.4, 3.14, 30.21], [-7.67, 2.99, 29.91], [-5.91, 0.82, 29.92], [-12.6, -9.08, 29.49], [-1.97, 2.22, 29.41], [-14.55, -4.47, 28.78], [-0.98, -0.15, 28.74], [-13.59, -6.86, 28.13], [-16.32, -7.26, 28.01], [-3.7, 1.14, 27.66], [-5.51, 3.26, 27.68], [-11.17, -7.84, 27.28], [-16.89, -4.68, 27.23], [-2.85, -1.77, 26.58], [-14.11, -9.16, 26.5], [-5.0, -0.42, 25.85], [-14.93, -6.01, 25.8], [-4.91, 5.42, 25.46], [-3.08, 3.33, 25.42], [-5.53, 2.16, 25.1], [-12.47, -6.98, 24.91], [-2.63, 0.86, 24.38], [-11.57, -9.42, 24.27], [-1.82, -1.59, 23.81], [-13.48, -4.77, 23.44], [-14.34, -8.06, 23.31], [-16.0, -5.8, 22.93], [-4.29, 3.73, 22.86], [-4.93, 0.75, 22.77], [-13.24, -10.29, 21.18], [-7.24, 1.94, 22.3], [-2.47, 1.94, 21.84], [-2.83, -0.66, 21.11], [-15.12, -3.98, 20.6], [-13.44, -5.96, 20.92], [-15.54, -7.42, 20.5], [-5.27, 4.61, 20.39], [-4.76, 1.98, 20.36]], "largest_force_eV_per_A": 0.04}, "run_times": ["structure search with the learned potential PET-MAD and D3 (216 atoms): 536 s on 16 vCPUs (AMD EPYC).", "r²SCAN+rVV10 relaxation of a slab in our DFT code, 7 runs (96 to 216 atoms): 130 to 1,508 s each on 16 vCPUs (Intel Xeon).", "r²SCAN+rVV10 single point of a slab in our DFT code, 7 runs (96 to 216 atoms): 81 to 562 s each on 16 vCPUs (Intel Xeon)."]}